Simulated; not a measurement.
{"formula": "Ba3Sn2P4", "space_group": "P2_1/c", "property": "point defect", "of": {"defect": "Ge on P's site", "site": ["P", "4e", 0.4688, 0.072, 0.2811]}, "method": {"name": "HSE06 supercell at one k-point, with the atoms held where r²SCAN+rVV10 left them after a search in PBEsol, and corrected for its size", "program": "VASP 6.6.1, with our DFT code for the band gap and the permittivities, and pydefect 0.10.1 for the correction"}, "notes": ["VASP then ran HSE06 on four of the defect's structures and on the perfect cell, with the atoms held. Those are the states that were stable in r²SCAN or might become so, and the hybrid hasn't tested any other charge. The valence-band top is the perfect cell's highest level, moved by r²SCAN's step from its k-point to the true top, and the gap of 1.3 eV is HSE06's by our DFT code. These values leave out spin–orbit coupling, which hardly changes the ground state's gap.", "Only the nearest neighbours are listed, so longer bonds may be left out."], "caution": "Some of these results are doubtful; see the notes after them.", "structure": {"cell": {"a": 7.906, "b": 19.331, "c": 7.878, "beta": 112.82}, "sites": [["Ba", "4e", 0.1813, 0.1955, 0.0515], ["Ba", "4e", 0.233, 0.0614, 0.5481], ["Ba", "4e", 0.2968, 0.688, 0.9302], ["Sn", "4e", 0.2276, 0.5055, 0.5542], ["Sn", "4e", 0.3542, 0.6203, 0.413], ["P", "4e", 0.0268, 0.5571, 0.7099], ["P", "4e", 0.0694, 0.6793, 0.1989], ["P", "4e", 0.4421, 0.1897, 0.8166], ["P", "4e", 0.4688, 0.072, 0.2811]], "relaxed_in": "r²SCAN+rVV10", "starting_structure": "a measured one from the Crystallography Open Database"}, "values": {"host_band_gap_eV": 1.34, "stable_charges": [1, 0, -1], "transition_levels": [{"charges": "+1/0", "above_valence_band_eV": 0.06, "below_conduction_band_eV": 1.28}, {"charges": "0/-1", "above_valence_band_eV": 0.59, "below_conduction_band_eV": 0.75}]}, "ground_state": {"method": "r²SCAN+rVV10", "program": "our DFT code", "energy_above_hull_meV_per_atom": 0, "magnetic_order": "none"}, "notes_on_the_results": {"notes": ["Charges from +1 to −1 were calculated, in a supercell of 108 atoms whose images lie 13.1 Å apart. There, at one mean-value k-point, away from Γ, VASP relaxed ten defect structures with PBEsol, and then, with r²SCAN+rVV10, the best at each charge that the defect held. A relaxation stops, often at its first step in the second functional, once it is predicted to gain under 4 meV more in the first or 8 meV in the second, and that gain is counted. One that runs out of steps may have up to 50 meV left. The size correction (after Kumagai and Oba) uses a static permittivity of 16.8 to 18.2 by axis. Of three sites it is on the one that is lowest at a charge of −1, by 0.06 and 0.63 eV in PBEsol. Its other charges were started only there, and on another site its levels may differ. Of the four sites that P has, only three were calculated.", "As the Fermi level rises through the gap, the defect's charge goes from +1 to 0, then −1. (+1/0) lies 0.06 eV above the valence-band top and 1.28 eV below the conduction-band bottom. (0/−1) lies 0.59 eV above the valence-band top and 0.75 eV below the conduction-band bottom.", "Counting from the valence-band top, the study from r²SCAN+rVV10's energies, in the same gap, has (+1/0) at 0.19 eV; (0/−1) at 0.63 eV.", "At a charge of −1, it has 2 Sn at 2.60 to 2.66 Å and 1 Ba at 3.17 Å, where P had 2 Sn at 2.54 to 2.61 Å and 1 Ba at 3.22 Å. At a charge of 0, with one unpaired electron and 53% of the atoms' spin on one Ge, it has 2 Sn at 2.61 to 2.67 Å, where P had 2 Sn at 2.54 to 2.61 Å. At a charge of +1, it has 2 Sn at 2.60 to 2.65 Å, where P had 2 Sn at 2.54 to 2.61 Å.", "The level (+1/0) lies so near the valence-band top that the charge +1 may not be stable.", "The remaining notes are on the crystal's structure and ground state.", "At its size, the gap in r²SCAN+rVV10 is typically 20 to 40% too narrow, by our tests, and can be under half the real one."], "on_the_method": {"known_error": "Only two deep acceptors' levels were checked, which were 0.06 and 0.13 eV deeper than measured."}}, "run_times": {"this_property": ["Our DFT code, r²SCAN single point (36 atoms, 10 k-points): 37 s on 4 vCPUs (AMD EPYC).", "Our DFT code, r²SCAN single point (36 atoms, 48 k-points): 29 s on 16 vCPUs (AMD EPYC).", "Our DFT code, r²SCAN single point with band energies, 3 runs (36 atoms, 10 k-points): from 17 s (bands at 10 k-points) to 42 s (bands at 43 k-points) on 16 vCPUs (AMD EPYC), summing to 78 s.", "Our DFT code, HSE06 single point with band energies (36 atoms, 6 k-points, bands at 3 k-points): 5.1 min on 32 vCPUs (AMD EPYC).", "Our DFT code, r²SCAN single point with band energies (36 atoms, 20 k-points, bands at 4 k-points): 21 s on 16 vCPUs (AMD EPYC).", "Our DFT code, r²SCAN DFPT Γ-point phonons, permittivity and Born charges with their ground state (36 atoms, 24 k-points, further k-points of its own for the field's response): 8.5 min on 16 vCPUs (AMD EPYC).", "pydefect, finite-size charge corrections, 41 runs: 2 to 9 s each on 4 vCPUs (AMD EPYC), summing to 3.0 min.", "Its runs, timed or not, include those on the perfect crystal, and the semilocal search for the defect's structures."]}}